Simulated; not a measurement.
{"fragment": "CH3O", "formula": "CH3O", "face": "CoSi(100)", "about": "Part of a network of reactions for the thermal atomic layer deposition of CoSi on itself. The slab was cut from the crystal at rev-vdW-DF2's lattice (a = 4.419 Å), and is 7.5 Å thick, with its lowest 50% of atoms held and Co and Si outermost. In rev-vdW-DF2 it had the lowest surface energy, by only 1 to 3%, of 29 endings of 6 low-index faces that aren't polar, each in its smallest cell, at chemical potentials midway between those of the film's equilibria with its two neighbouring solids. In rev-vdW-DF2's tests of this slab with Cl, CO and an adatom, a finer k-mesh than the energies' moved an energy of adsorption by up to 0.008 eV (0.5%), a wider cell (where the site was the same) by 0.005 eV (0.3%), and more held layers by 0.01 eV (0.7%), where the percentages are of those energies' mean size. The clean slab has no moment in rev-vdW-DF2, but r²SCAN+rVV10 has a magnetic state that is 20 meV an atom lower, which isn't used.", "method": "Plane-wave PAW DFT. rev-vdW-DF2 made the structures and vibrations, from starts that learned potentials proposed, and r²SCAN+rVV10, optB88-vdW and RPBE are single points on those structures. optB88-vdW is close kin to rev-vdW-DF2, so their agreement shows little, and RPBE has no dispersion, so it binds large fragments too weakly. A star marks what is adsorbed. Each fragment is alone in its cell on a clean face, where a film that grows is crowded and rough. Energies are electronic, with no zero-point energy unless they say so. The slab is Co48Si48, with its lowest 48 atoms held, in a cell of 1.17 nm² by 25 Å, with a dipole correction. Its k-mesh is 2×2 shifted for structures and 3×3 for energies, which are extrapolated from a Gaussian smearing of 0.2 eV. Each energy had a search for lower electronic states. rev-vdW-DF2's also tested for a magnet, and the other methods have spin only where it found one. Free molecules and solids were relaxed in rev-vdW-DF2 too, in cells and meshes of their own, and each method has one cutoff for them and the slab. Atoms count as bonded within 1.22 times the sum of their covalent radii plus 0.1 Å, and hollows of different stacking aren't told apart. Wavenumbers are with the slab held still, so by the reduced mass the stretch of a bond to one of its atoms is too low, by up to about half where that atom is much the lighter.", "search": "The learned potential PET-MAD relaxed 40 starts, which were made by docking it at random sites. It then tried 16 changes to the lowest. Another learned potential relaxed 96 more starts. DFT relaxed 5 of the proposed structures.", "known_errors": ["Against 9 binding energies of H, O and small molecules on Ru, Rh and Ir, derived from measurements, the mean absolute error was 0.33 eV (29% of the mean size) in rev-vdW-DF2, 0.49 (43%) in r²SCAN+rVV10, 0.33 (29%) in optB88-vdW and 0.29 (25%) in RPBE. In rev-vdW-DF2, all of them were too strong. RPBE's error is mostly that of NH₃ and two alkanes, which it binds too weakly or not at all. In rev-vdW-DF2, 7 differences between them of over 0.2 eV (0.61 on average) were 25% off, and 100% had the right sign. So rev-vdW-DF2 missed our pass mark (0.2 eV and 25%, with differences under 50% off and 85% right in sign). Trends between faces are barely tested. No measured case had a halogen, a precursor or a large ligand, or was on Mo or a compound.", "A random 75 early fragments were searched again, about three times as hard and from another seed. In rev-vdW-DF2 that found a state over 0.1 eV lower (3% of a mean formation energy) in 6 of them, by at most 0.8 eV. The larger ones among them had had about 50 to 65 starts on PET-MAD, where later ones have 112."], "first_starts_that_became_something_else_on_PET-MAD": {"HCHO* + H*": 1, "HCO* + 2 H*": 1}, "formation_energy_eV": {"reaction": "CH4(g) + H2O(g) → CH3O* + 1.5 H2(g)", "rev-vdW-DF2": 0.12, "r²SCAN+rVV10": 0.12, "optB88-vdW": 0.03, "RPBE": 0.79, "range": "0.76 eV, 287% of their mean size (0.09 eV without RPBE)", "signs": "too near zero to tell"}, "in_rev-vdW-DF2": {"bonded": "O to 1 Co and 1 Si", "bonds_to_the_slab_Å": {"O5–Si(s)": [1.74], "O5–Co(s)": [2.09]}, "own_bonds_Å": {"C1–H2": 1.11, "C1–H3": 1.1, "C1–H4": 1.1, "C1–O5": 1.44}, "bader_charge_e": -0.77, "bader_charges_e": {"C1": 0.46, "H2": 0.02, "H3": 0.03, "H4": 0.03, "O5": -1.3}, "work_function_eV": {"clean": 4.79, "with_it": 4.46}, "d_band_centre_of_the_bonded_atoms_when_clean_eV": -1.05, "moment_of_the_cell_μB": 0.2, "largest_move_of_a_slab_atom_Å": 0.13, "wavenumbers_cm-1": "107 113 152 247 270 448 986 1126 1145 1408 1427 1428 2874 2977 3030", "poses_and_their_eV_above_it_on_the_structures_mesh": [["O to 1 Co and 1 Si", 0.0], ["O to 1 Co and 1 Si", 0.02], ["O to 1 Si", 0.2]], "structure_Å": "C1 0.00 0.00 2.48; H2 -0.93 -0.40 2.03; H3 0.51 -0.81 3.02; H4 -0.24 0.82 3.16; O5 0.87 0.52 1.47; Si(s) 1.50 -0.29 0.06; Co(s) 0.37 1.96 0.02"}, "notes_on_the_results": {"doubts": ["It has a moment, but r²SCAN+rVV10 would make the whole slab a magnet. So that method ran without spin, and its energy includes rev-vdW-DF2's change with spin, of -0.00 eV."]}, "run_times": ["a search for a fragment's poses with the learned potential PET-MAD (101 atoms): 339 s on 16 vCPUs (AMD EPYC).", "relaxations with a learned potential, and not DFT (101 atoms): 8 s on one shared H100.", "rev-vdW-DF2 relaxation of a slab, 6 runs (96 to 101 atoms): 26 to 213 s each on 16 vCPUs (AMD EPYC).", "rev-vdW-DF2 single point on a slab, with a search for lower electronic states, 4 runs (96 to 101 atoms): 18 to 889 s each on 16 vCPUs (AMD EPYC).", "r²SCAN+rVV10 single point on a slab, with a search for lower electronic states, 2 runs (96 to 101 atoms): 173 to 265 s each on 16 vCPUs (AMD EPYC).", "optB88-vdW single point on a slab, with a search for lower electronic states (96 atoms): 42 s on 16 vCPUs (AMD EPYC).", "RPBE single point on a slab, with a search for lower electronic states (96 atoms): 36 s on 16 vCPUs (AMD EPYC).", "rev-vdW-DF2 force constants of an adsorbate by finite differences in the DFT code (101 atoms): 725 s on 16 vCPUs (AMD EPYC).", "optB88-vdW single point on a slab, with a search for lower electronic states (101 atoms): 704 s on 32 vCPUs (AMD EPYC).", "RPBE single point on a slab, with a search for lower electronic states (101 atoms): 1,187 s on 32 vCPUs (Intel Xeon)."]}